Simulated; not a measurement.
{"material": "TiAl₂ on Ge(110)", "family": "metallic compounds on silicon and germanium", "design": {"semiconductor": "Ge", "face": "(110)", "contact": "TiAl2"}, "name": "TiAl₂ on Ge(110)", "semiconductor": "Ge", "semiconductor_face": "(110)", "contact": "TiAl2", "contact_structure": "relaxed from COD 1528043", "contact_space_group": "Cmmm", "spin": "none, so any magnetic order is left out", "terminating_element": null, "segregated_element": null, "method": "Periodic cells of alternating semiconductor and contact, each with two interfaces and its own orientation of the contact, which takes the strain. The learned potential PET-MAD chose each cell's endings and arrangement. Our DFT code then relaxed all but the semiconductor's middle in r²SCAN (PAW, 480 eV). A barrier joins r²SCAN's Fermi level to the bulk's HSE06 band edges through the electrostatic potential in that middle, with spin–orbit coupling in the valence edge. It and the interface energy are means of the cell's two interfaces. The interface energy is against the bulk semiconductor and the strained contact, whose strain energy is the learned potential's, at the chemical potentials given, which are in the middle of any range that is left free, and against the pure element for any added atoms. That with no reservoir has each cell at the potentials that favour it least, of those that the two crystals allow. A relaxation has settled once its forces are under 0.12 eV/Å and the next step promises under 0.03 eV, or once they are under 0.35 eV/Å and two steps have gained under 0.03 eV.", "check_against_measurements": {"summary": "This method failed its comparison with measurements on such contacts. Against published barriers of 12 compound contacts on Si and Ge, half of them sputtered nitrides and most with one reading, it was 0.30 eV off (root mean square). The difference between two contacts was 0.36 eV off, which is worse than the 0.26 eV of predicting none, and had the right sign in only 7 of 18 pairs that differ by 0.2 eV or more. Three of the nitrides, including the worst miss, had an amorphous layer at the interface, which the calculation lacks, but it fails without them too. SiGe and interface energies are unchecked. So these values are this method's, and aren't known to be a real contact's.", "properties": {}}, "known_limit": "In the comparison with measurements, six of the seven contacts on Ge whose electron barriers were calculated under 0.35 eV measure 0.49 to 0.60 eV. So a low calculated electron barrier on Ge, or a high one for holes, is probably not a real contact's.", "notes": ["every interface is clean and at 0 K; the search lets the outer 3 to 4 Å of each crystal mix, which for a reactive metal can take up most or all of the contact, as that may be only 11 Å thick", "the search is short and can miss the lowest arrangement, and the barriers have no image lowering or band bending", "the k-mesh is shifted to leave out the zone's centre, so states at a band's very edge aren't sampled; a negative barrier means that the Fermi level lies in the band, and its size is rough", "VASP supplied the band edges' small steps from the k-mesh to the true extrema, and the spin–orbit shift"], "caution": "Some of these results are doubtful; see the notes after them.", "electron_barrier_eV": 0.39, "hole_barrier_eV": 0.26, "hse06_band_gap_eV": 0.65, "interface_energy_J_per_m2": 1.01, "interface_energy_with_no_reservoir_J_per_m2": 1.26, "values_are": "means over the cells", "cells_without_a_result": 0, "barrier_standard_error_eV": 0.07, "barrier_standard_error_is": "from the 0.14 eV by which such a contact's cells usually scatter", "chemical_potentials_against_the_elements_eV": {"Ge": 0.0, "Ti": -0.71, "Al": -0.36}, "cells": [{"contact_face": "(010)", "contact_strains_percent": [0.6, -3.3], "area_angstrom2": 91.1, "formula": "Al64Ge104Ti36", "electron_barrier_eV": 0.42, "hole_barrier_eV": 0.23, "interface_energy_J_per_m2": 1.15, "k_mesh": [4, 2, 1], "largest_force_eV_per_angstrom": 0.081, "relaxation_settled": true, "thickest_mixed_layer_angstrom": 0.0, "contact_atoms": 100, "contact_atoms_over_3.6_angstrom_from_the_semiconductors": 72, "structure_from_the_learned_potential": {"lattice_angstrom": [[8.027, 0.0, 0.0], [0.0, 11.351, 0.0], [-0.006, 1.881, 42.719]], "species": ["Ti", "Ti", "Ti", "Ti", "Al", "Al", "Ti", "Ti", "Al", "Al", "Al", "Al", "Al", "Al", "Al", "Al", "Al", "Al", "Ti", "Ti", "Ti", "Ti", "Ti", "Ti", "Al", "Al", "Ge", "Ge", "Ge", "Ge", "Ge", "Ge", "Ge", "Ge", "Ge", "Ge", "Ge", "Ge", "Ge", "Ge", "Ge", "Ge", "Ge", "Ge", "Ge", "Ge", "Ge", "Ge", "Ge", "Ge", "Ge", "Ge", "Ge", "Ge", "Ge", "Ge", "Ge", "Ge", "Ge", "Ge", "Ge", "Ge", "Ge", "Ge", "Ge", "Ge", "Ge", "Ge", "Ge", "Ge", "Ge", "Ge", "Ge", "Ge", "Ge", "Ge", "Ge", "Ge", "Ge", "Ge", "Ge", "Ge", "Ge", "Ge", "Ge", "Ge", "Ge", "Ge", "Ge", "Ge", "Ge", "Ge", "Ge", "Ge", "Ge", "Ge", "Ge", "Ge", "Ge", "Ge", "Ge", "Ge", "Ge", "Ge", "Ge", "Ge", "Ge", "Ge", "Ge", "Ge", "Ge", "Ge", "Ge", "Ge", "Ge", "Ge", "Ge", "Ge", "Ge", "Ge", "Ge", "Ge", "Ge", "Ge", "Ge", "Ge", "Ge", "Ge", "Ge", "Ge", "Al", "Al", "Ti", "Ti", "Ti", "Ti", "Ti", "Ti", "Al", "Al", "Al", "Al", "Al", "Al", "Al", "Al", "Al", "Al", "Ti", "Ti", "Al", "Al", "Ti", "Ti", "Ti", "Ti", "Al", "Al", "Al", "Al", "Al", "Al", "Al", "Al", "Al", "Al", "Al", "Al", "Ti", "Ti", "Ti", "Ti", "Ti", "Ti", "Al", "Al", "Al", "Al", "Al", "Al", "Al", "Al", "Al", "Al", "Al", "Al", "Ti", "Ti", "Ti", "Ti", "Ti", "Ti", "Al", "Al", "Al", "Al", "Al", "Al", "Al", "Al", "Al", "Al", "Al", "Al"], "cartesian_positions_angstrom": [[5.04, 2.614, -16.42], [1.027, 2.614, -16.42], [5.01, 10.169, -16.421], [0.996, 10.169, -16.421], [3.018, 0.716, -16.293], [7.031, 0.716, -16.293], [1.013, 6.392, -16.308], [5.026, 6.392, -16.307], [3.034, 4.518, -16.21], [7.047, 4.518, -16.21], [7.015, 8.268, -16.211], [3.002, 8.268, -16.211], [7.053, 2.562, -14.422], [3.04, 2.562, -14.422], [2.994, 10.221, -14.42], [7.008, 10.221, -14.42], [3.019, 6.391, -14.221], [7.033, 6.391, -14.221], [5.024, 0.714, -14.146], [1.01, 0.714, -14.146], [1.08, 4.433, -14.105], [5.093, 4.433, -14.105], [0.945, 8.35, -14.105], [4.958, 8.35, -14.105], [3.015, 0.718, -12.302], [7.029, 0.718, -12.302], [2.846, 8.248, -12.26], [7.201, 4.537, -12.266], [3.188, 4.537, -12.266], [6.859, 8.249, -12.26], [5.049, 2.588, -12.195], [1.036, 2.588, -12.195], [4.991, 10.19, -12.192], [0.978, 10.19, -12.192], [6.056, 7.117, -10.134], [3.984, 5.664, -10.134], [7.998, 5.665, -10.134], [2.043, 7.117, -10.133], [1.935, 1.517, -10.009], [5.948, 1.517, -10.009], [4.093, 11.254, -10.008], [0.08, 11.254, -10.008], [5.982, 8.47, -8.063], [1.969, 8.47, -8.063], [0.037, 4.303, -8.066], [4.051, 4.303, -8.066], [2.047, 2.894, -7.996], [6.06, 2.894, -7.996], [3.973, 9.878, -7.996], [7.986, 9.878, -7.996], [6.02, 7.095, -6.02], [6.02, 1.419, -6.02], [2.007, 7.095, -6.02], [2.007, 1.419, -6.02], [0.0, 0.0, -6.02], [0.0, 5.676, -6.02], [4.013, 0.0, -6.02], [4.013, 5.676, -6.02], [0.0, 9.932, -4.013], [0.0, 4.257, -4.013], [4.013, 9.932, -4.013], [4.013, 4.257, -4.013], [2.007, 2.838, -4.013], [2.007, 8.514, -4.013], [6.02, 2.838, -4.013], [6.02, 8.514, -4.013], [2.007, 1.419, -2.007], [2.007, 7.095, -2.007], [6.02, 1.419, -2.007], [6.02, 7.095, -2.007], [4.013, 5.676, -2.007], [4.013, 0.0, -2.007], [0.0, 5.676, -2.007], [0.0, 0.0, -2.007], [4.013, 4.257, 0.0], [4.013, 9.932, 0.0], [0.0, 4.257, 0.0], [0.0, 9.932, 0.0], [6.02, 8.514, 0.0], [6.02, 2.838, 0.0], [2.007, 8.514, 0.0], [2.007, 2.838, 0.0], [6.02, 7.095, 2.007], [6.02, 1.419, 2.007], [2.007, 7.095, 2.007], [2.007, 1.419, 2.007], [0.0, 0.0, 2.007], [0.0, 5.676, 2.007], [4.013, 0.0, 2.007], [4.013, 5.676, 2.007], [0.0, 9.932, 4.013], [0.0, 4.257, 4.013], [4.013, 9.932, 4.013], [4.013, 4.257, 4.013], [2.007, 2.838, 4.013], [2.007, 8.514, 4.013], [6.02, 2.838, 4.013], [6.02, 8.514, 4.013], [2.007, 1.419, 6.02], [2.007, 7.095, 6.02], [6.02, 1.419, 6.02], [6.02, 7.095, 6.02], [4.013, 5.676, 6.02], [4.013, 0.0, 6.02], [0.0, 5.676, 6.02], [0.0, 0.0, 6.02], [3.969, 9.873, 7.992], [7.982, 9.873, 7.992], [2.045, 2.895, 7.995], [6.058, 2.895, 7.995], [0.035, 4.303, 8.066], [4.048, 4.303, 8.066], [1.965, 8.468, 8.063], [5.978, 8.468, 8.063], [0.071, 11.252, 10.001], [4.085, 11.252, 10.001], [5.942, 1.51, 10.002], [1.929, 1.51, 10.002], [2.036, 7.113, 10.13], [6.05, 7.113, 10.13], [7.991, 5.661, 10.134], [3.978, 5.661, 10.134], [5.036, 2.583, 12.184], [1.022, 2.583, 12.184], [4.983, 10.188, 12.184], [0.97, 10.188, 12.184], [2.834, 8.245, 12.254], [6.848, 8.245, 12.254], [3.18, 4.527, 12.257], [7.193, 4.527, 12.257], [7.019, 0.712, 12.299], [3.005, 0.712, 12.299], [0.935, 8.345, 14.098], [4.949, 8.345, 14.098], [1.07, 4.427, 14.097], [5.084, 4.427, 14.097], [5.015, 0.71, 14.14], [1.002, 0.71, 14.14], [3.01, 6.385, 14.212], [7.023, 6.385, 14.212], [6.998, 10.217, 14.416], [2.985, 10.217, 14.416], [3.031, 2.555, 14.417], [7.044, 2.555, 14.417], [7.006, 8.259, 16.202], [2.993, 8.259, 16.202], [3.023, 4.511, 16.202], [7.037, 4.511, 16.202], [1.003, 6.384, 16.299], [5.016, 6.384, 16.299], [7.021, 0.709, 16.288], [3.008, 0.709, 16.288], [5.0, 10.161, 16.413], [0.987, 10.161, 16.413], [5.031, 2.608, 16.414], [1.018, 2.607, 16.414], [5.014, 8.258, 18.293], [1.0, 8.258, 18.293], [5.017, 0.707, 18.33], [1.004, 0.707, 18.33], [5.021, 4.509, 18.294], [1.008, 4.509, 18.294], [3.009, 6.384, 18.288], [7.023, 6.384, 18.288], [3.004, 10.156, 18.321], [7.017, 10.156, 18.321], [3.014, 2.613, 18.323], [7.027, 2.613, 18.323], [5.018, 6.386, 20.225], [1.005, 6.386, 20.225], [5.016, 10.152, 20.23], [1.003, 10.152, 20.23], [5.019, 2.614, 20.229], [1.006, 2.614, 20.229], [3.009, 8.267, 20.392], [7.023, 8.267, 20.392], [3.01, 0.705, 20.404], [7.023, 0.705, 20.404], [3.012, 4.504, 20.395], [7.026, 4.504, 20.395], [3.012, 6.392, 22.32], [7.025, 6.392, 22.32], [3.008, 10.154, 22.317], [7.022, 10.154, 22.317], [3.01, 2.602, 22.307], [7.024, 2.602, 22.307], [5.018, 8.272, 22.487], [1.004, 8.272, 22.487], [5.016, 0.693, 22.482], [1.003, 0.693, 22.482], [5.019, 4.506, 22.482], [1.006, 4.506, 22.482], [5.016, 10.147, 24.419], [1.002, 10.147, 24.419], [5.019, 2.597, 24.382], [1.006, 2.597, 24.382], [5.023, 6.398, 24.421], [1.01, 6.398, 24.421], [3.011, 8.273, 24.427], [7.024, 8.273, 24.427], [3.006, 0.694, 24.391], [7.019, 0.694, 24.391], [3.016, 4.502, 24.393], [7.029, 4.502, 24.393]]}, "structure_relaxed_in_r2scan": {"lattice_angstrom": [[8.027, 0.0, 0.0], [0.0, 11.351, 0.0], [-0.005, 1.888, 42.722]], "species": ["Ti", "Ti", "Ti", "Ti", "Al", "Al", "Ti", "Ti", "Al", "Al", "Al", "Al", "Al", "Al", "Al", "Al", "Al", "Al", "Ti", "Ti", "Ti", "Ti", "Ti", "Ti", "Al", "Al", "Ge", "Ge", "Ge", "Ge", "Ge", "Ge", "Ge", "Ge", "Ge", "Ge", "Ge", "Ge", "Ge", "Ge", "Ge", "Ge", "Ge", "Ge", "Ge", "Ge", "Ge", "Ge", "Ge", "Ge", "Ge", "Ge", "Ge", "Ge", "Ge", "Ge", "Ge", "Ge", "Ge", "Ge", "Ge", "Ge", "Ge", "Ge", "Ge", "Ge", "Ge", "Ge", "Ge", "Ge", "Ge", "Ge", "Ge", "Ge", "Ge", "Ge", "Ge", "Ge", "Ge", "Ge", "Ge", "Ge", "Ge", "Ge", "Ge", "Ge", "Ge", "Ge", "Ge", "Ge", "Ge", "Ge", "Ge", "Ge", "Ge", "Ge", "Ge", "Ge", "Ge", "Ge", "Ge", "Ge", "Ge", "Ge", "Ge", "Ge", "Ge", "Ge", "Ge", "Ge", "Ge", "Ge", "Ge", "Ge", "Ge", "Ge", "Ge", "Ge", "Ge", "Ge", "Ge", "Ge", "Ge", "Ge", "Ge", "Ge", "Ge", "Ge", "Ge", "Ge", "Al", "Al", "Ti", "Ti", "Ti", "Ti", "Ti", "Ti", "Al", "Al", "Al", "Al", "Al", "Al", "Al", "Al", "Al", "Al", "Ti", "Ti", "Al", "Al", "Ti", "Ti", "Ti", "Ti", "Al", "Al", "Al", "Al", "Al", "Al", "Al", "Al", "Al", "Al", "Al", "Al", "Ti", "Ti", "Ti", "Ti", "Ti", "Ti", "Al", "Al", "Al", "Al", "Al", "Al", "Al", "Al", "Al", "Al", "Al", "Al", "Ti", "Ti", "Ti", "Ti", "Ti", "Ti", "Al", "Al", "Al", "Al", "Al", "Al", "Al", "Al", "Al", "Al", "Al", "Al"], "cartesian_positions_angstrom": [[5.045, 2.603, -16.436], [1.032, 2.603, -16.436], [5.002, 10.173, -16.435], [0.989, 10.173, -16.435], [3.017, 0.713, -16.293], [7.03, 0.713, -16.293], [1.009, 6.386, -16.317], [5.023, 6.386, -16.317], [3.036, 4.504, -16.187], [7.049, 4.504, -16.187], [7.012, 8.271, -16.186], [2.998, 8.271, -16.186], [7.067, 2.553, -14.425], [3.053, 2.553, -14.425], [2.98, 10.222, -14.424], [6.993, 10.222, -14.424], [3.017, 6.39, -14.259], [7.03, 6.39, -14.259], [5.023, 0.711, -14.154], [1.01, 0.711, -14.154], [1.107, 4.404, -14.032], [5.12, 4.404, -14.032], [0.913, 8.374, -14.037], [4.926, 8.374, -14.037], [3.015, 0.713, -12.33], [7.028, 0.713, -12.33], [2.902, 8.171, -12.283], [7.139, 4.61, -12.285], [3.126, 4.61, -12.285], [6.916, 8.171, -12.283], [5.024, 2.522, -12.145], [1.011, 2.522, -12.145], [5.015, 10.248, -12.145], [1.001, 10.248, -12.145], [6.054, 7.117, -10.142], [3.988, 5.656, -10.144], [8.002, 5.656, -10.144], [2.041, 7.117, -10.142], [1.942, 1.504, -9.97], [5.955, 1.504, -9.97], [4.088, 11.266, -9.969], [0.075, 11.266, -9.969], [5.985, 8.467, -8.065], [1.972, 8.467, -8.065], [0.041, 4.304, -8.067], [4.054, 4.304, -8.067], [2.052, 2.901, -7.976], [6.065, 2.901, -7.976], [3.974, 9.869, -7.976], [7.988, 9.869, -7.976], [6.02, 7.095, -6.02], [6.02, 1.419, -6.02], [2.007, 7.095, -6.02], [2.007, 1.419, -6.02], [0.0, 0.0, -6.02], [0.0, 5.676, -6.02], [4.013, 0.0, -6.02], [4.013, 5.676, -6.02], [0.0, 9.932, -4.013], [0.0, 4.257, -4.013], [4.013, 9.932, -4.013], [4.013, 4.257, -4.013], [2.007, 2.838, -4.013], [2.007, 8.514, -4.013], [6.02, 2.838, -4.013], [6.02, 8.514, -4.013], [2.007, 1.419, -2.007], [2.007, 7.095, -2.007], [6.02, 1.419, -2.007], [6.02, 7.095, -2.007], [4.013, 5.676, -2.007], [4.013, 0.0, -2.007], [0.0, 5.676, -2.007], [0.0, 0.0, -2.007], [4.013, 4.257, 0.0], [4.013, 9.932, 0.0], [0.0, 4.257, 0.0], [0.0, 9.932, 0.0], [6.02, 8.514, 0.0], [6.02, 2.838, 0.0], [2.007, 8.514, 0.0], [2.007, 2.838, 0.0], [6.02, 7.095, 2.007], [6.02, 1.419, 2.007], [2.007, 7.095, 2.007], [2.007, 1.419, 2.007], [0.0, 0.0, 2.007], [0.0, 5.676, 2.007], [4.013, 0.0, 2.007], [4.013, 5.676, 2.007], [0.0, 9.932, 4.013], [0.0, 4.257, 4.013], [4.013, 9.932, 4.013], [4.013, 4.257, 4.013], [2.007, 2.838, 4.013], [2.007, 8.514, 4.013], [6.02, 2.838, 4.013], [6.02, 8.514, 4.013], [2.007, 1.419, 6.02], [2.007, 7.095, 6.02], [6.02, 1.419, 6.02], [6.02, 7.095, 6.02], [4.013, 5.676, 6.02], [4.013, 0.0, 6.02], [0.0, 5.676, 6.02], [0.0, 0.0, 6.02], [3.971, 9.868, 7.975], [7.984, 9.868, 7.975], [2.048, 2.902, 7.975], [6.062, 2.902, 7.975], [0.038, 4.303, 8.065], [4.051, 4.303, 8.065], [1.968, 8.467, 8.065], [5.981, 8.467, 8.065], [0.069, 11.265, 9.966], [4.083, 11.265, 9.966], [5.951, 1.502, 9.966], [1.937, 1.502, 9.966], [2.035, 7.115, 10.141], [6.049, 7.115, 10.141], [7.996, 5.655, 10.141], [3.983, 5.655, 10.141], [5.021, 2.52, 12.14], [1.007, 2.52, 12.14], [5.012, 10.249, 12.142], [0.998, 10.249, 12.142], [2.899, 8.167, 12.279], [6.912, 8.167, 12.279], [3.12, 4.604, 12.28], [7.133, 4.604, 12.28], [7.023, 0.709, 12.327], [3.01, 0.709, 12.327], [0.907, 8.368, 14.031], [4.92, 8.369, 14.031], [1.1, 4.398, 14.031], [5.113, 4.398, 14.031], [5.017, 0.709, 14.15], [1.003, 0.709, 14.15], [3.01, 6.384, 14.253], [7.023, 6.384, 14.253], [6.986, 10.219, 14.421], [2.973, 10.219, 14.421], [3.047, 2.549, 14.42], [7.06, 2.549, 14.42], [7.004, 8.267, 16.182], [2.991, 8.267, 16.182], [3.029, 4.5, 16.181], [7.042, 4.5, 16.181], [1.004, 6.385, 16.312], [5.018, 6.385, 16.312], [7.024, 0.708, 16.288], [3.011, 0.708, 16.288], [4.995, 10.168, 16.431], [0.982, 10.168, 16.431], [5.038, 2.598, 16.43], [1.025, 2.598, 16.43], [5.013, 8.261, 18.298], [1.0, 8.261, 18.298], [5.016, 0.707, 18.338], [1.003, 0.707, 18.338], [5.022, 4.508, 18.294], [1.009, 4.508, 18.294], [3.011, 6.384, 18.282], [7.024, 6.384, 18.282], [3.007, 10.156, 18.328], [7.02, 10.156, 18.328], [3.014, 2.611, 18.325], [7.028, 2.611, 18.325], [5.017, 6.385, 20.218], [1.004, 6.385, 20.218], [5.018, 10.155, 20.238], [1.004, 10.155, 20.238], [5.017, 2.612, 20.229], [1.004, 2.612, 20.229], [3.009, 8.269, 20.407], [7.022, 8.269, 20.407], [3.012, 0.706, 20.419], [7.026, 0.706, 20.419], [3.012, 4.5, 20.401], [7.025, 4.5, 20.401], [3.013, 6.389, 22.31], [7.027, 6.389, 22.31], [3.011, 10.158, 22.316], [7.024, 10.158, 22.316], [3.01, 2.601, 22.297], [7.024, 2.601, 22.297], [5.019, 8.273, 22.499], [1.005, 8.273, 22.499], [5.019, 0.695, 22.488], [1.005, 0.695, 22.488], [5.018, 4.503, 22.478], [1.005, 4.503, 22.478], [5.014, 10.15, 24.422], [1.001, 10.15, 24.422], [5.02, 2.6, 24.38], [1.006, 2.6, 24.38], [5.023, 6.397, 24.418], [1.01, 6.397, 24.418], [3.012, 8.274, 24.434], [7.025, 8.274, 24.434], [3.008, 0.696, 24.392], [7.022, 0.696, 24.392], [3.016, 4.502, 24.389], [7.029, 4.502, 24.389]]}}, {"contact_face": "(010)", "contact_strains_percent": [1.7, -4.4], "area_angstrom2": 91.1, "formula": "Al72Ge104Ti38", "electron_barrier_eV": 0.25, "hole_barrier_eV": 0.4, "interface_energy_J_per_m2": 0.95, "rough_electron_barriers_at_the_semiconductors_upper_and_lower_faces_from_the_field_in_its_middle_eV": [0.3, 0.2], "k_mesh": [6, 2, 1], "largest_force_eV_per_angstrom": 0.073, "relaxation_settled": true, "thickest_mixed_layer_angstrom": 0.4, "contact_atoms": 110, "contact_atoms_over_3.6_angstrom_from_the_semiconductors": 84, "structure_from_the_learned_potential": {"lattice_angstrom": [[0.0, 5.676, 0.0], [-16.053, 0.0, 0.0], [-4.857, -2.81, 44.596]], "species": ["Al", "Al", "Al", "Al", "Al", "Al", "Al", "Al", "Al", "Al", "Al", "Al", "Ti", "Ti", "Ti", "Ti", "Al", "Ti", "Ti", "Al", "Al", "Al", "Al", "Al", "Ge", "Ge", "Ge", "Ge", "Ge", "Ge", "Ge", "Ge", "Ti", "Ti", "Ge", "Ge", "Ge", "Ge", "Ge", "Ge", "Ge", "Ge", "Ge", "Ge", "Ge", "Ge", "Ge", "Ge", "Ge", "Ge", "Ge", "Ge", "Ge", "Ge", "Ge", "Ge", "Ge", "Ge", "Ge", "Ge", "Ge", "Ge", "Ge", "Ge", "Ge", "Ge", "Ge", "Ge", "Ge", "Ge", "Ge", "Ge", "Ge", "Ge", "Ge", "Ge", "Ge", "Ge", "Ge", "Ge", "Ge", "Ge", "Ge", "Ge", "Ge", "Ge", "Ge", "Ge", "Ge", "Ge", "Ge", "Ge", "Ge", "Ge", "Ge", "Ge", "Ge", "Ge", "Ge", "Ge", "Ge", "Ge", "Ge", "Ge", "Ge", "Ge", "Ge", "Ge", "Ge", "Ge", "Ge", "Ge", "Ge", "Ge", "Ge", "Ge", "Ge", "Ge", "Ge", "Ge", "Ge", "Ge", "Ge", "Ge", "Ge", "Ge", "Ge", "Ge", "Ge", "Ge", "Al", "Al", "Al", "Al", "Al", "Al", "Ti", "Ti", "Ti", "Ti", "Ti", "Ti", "Al", "Al", "Al", "Al", "Al", "Al", "Al", "Al", "Al", "Al", "Al", "Al", "Ti", "Ti", "Ti", "Ti", "Ti", "Ti", "Al", "Al", "Al", "Al", "Al", "Al", "Al", "Al", "Al", "Al", "Al", "Al", "Ti", "Ti", "Ti", "Ti", "Ti", "Ti", "Al", "Al", "Al", "Al", "Al", "Al", "Al", "Al", "Al", "Al", "Al", "Al", "Ti", "Ti", "Ti", "Ti", "Ti", "Ti", "Al", "Al", "Al", "Al", "Al", "Al", "Al", "Al", "Al", "Al", "Al", "Al", "Ti", "Ti", "Ti", "Ti", "Ti", "Ti"], "cartesian_positions_angstrom": [[-5.508, 2.08, -16.293], [-8.179, 2.044, -16.307], [-2.816, 4.981, -16.271], [-10.854, 4.937, -16.336], [-13.538, 4.939, -16.335], [-8.177, 4.905, -16.3], [-10.856, 2.094, -16.337], [-2.825, 2.139, -16.265], [-5.513, 4.932, -16.269], [-13.535, 2.104, -16.305], [-0.168, 2.11, -16.273], [-16.212, 4.952, -16.262], [-4.098, 0.728, -14.336], [-6.87, 3.425, -14.356], [-9.515, 0.652, -14.352], [-12.219, 3.533, -14.414], [-4.239, 3.615, -14.285], [-14.828, 0.67, -14.351], [-1.537, 3.589, -14.271], [-9.543, 3.47, -14.31], [-14.931, 3.467, -14.27], [-12.17, 0.638, -14.292], [-6.804, 0.602, -14.162], [-1.422, 0.786, -14.149], [-5.508, 2.156, -12.488], [-8.167, 4.778, -12.445], [-10.896, 2.117, -12.48], [-13.476, 4.834, -12.442], [-0.143, 4.894, -12.374], [-13.668, 2.105, -12.379], [-3.137, 4.958, -12.356], [-2.779, 2.271, -12.312], [-10.786, 4.923, -12.188], [-8.266, 2.046, -12.1], [-5.943, 1.348, -10.15], [-9.977, 1.439, -10.08], [-7.961, 5.595, -10.094], [-0.033, 0.132, -10.094], [-3.933, 5.55, -10.037], [-12.045, 5.556, -10.028], [-13.971, 1.434, -9.998], [-2.098, 1.496, -10.016], [-5.996, 2.77, -8.088], [-0.011, 4.322, -8.084], [-10.041, 2.82, -8.031], [-2.002, 2.882, -8.007], [-8.005, 4.208, -8.036], [-14.065, 2.879, -8.023], [-4.026, 4.22, -8.001], [-12.037, 4.235, -7.984], [-14.047, 1.419, -6.02], [-10.033, 1.419, -6.02], [-6.02, 1.419, -6.02], [-2.007, 1.419, -6.02], [-12.04, 0.0, -6.02], [-8.027, 0.0, -6.02], [-4.013, 0.0, -6.02], [0.0, 0.0, -6.02], [-12.04, 4.257, -4.013], [-8.027, 4.257, -4.013], [-4.013, 4.257, -4.013], [0.0, 4.257, -4.013], [-10.033, 2.838, -4.013], [-6.02, 2.838, -4.013], [-2.007, 2.838, -4.013], [-14.047, 2.838, -4.013], [-10.033, 1.419, -2.007], [-6.02, 1.419, -2.007], [-2.007, 1.419, -2.007], [-14.047, 1.419, -2.007], [-8.027, 0.0, -2.007], [-4.013, 0.0, -2.007], [0.0, 0.0, -2.007], [-12.04, 0.0, -2.007], [-8.027, 4.257, 0.0], [-4.013, 4.257, 0.0], [0.0, 4.257, 0.0], [-12.04, 4.257, 0.0], [-6.02, 2.838, 0.0], [-2.007, 2.838, 0.0], [-14.047, 2.838, 0.0], [-10.033, 2.838, 0.0], [-6.02, 1.419, 2.007], [-2.007, 1.419, 2.007], [-14.047, 1.419, 2.007], [-10.033, 1.419, 2.007], [-4.013, 0.0, 2.007], [0.0, 0.0, 2.007], [-12.04, 0.0, 2.007], [-8.027, 0.0, 2.007], [-4.013, 4.257, 4.013], [0.0, 4.257, 4.013], [-12.04, 4.257, 4.013], [-8.027, 4.257, 4.013], [-2.007, 2.838, 4.013], [-14.047, 2.838, 4.013], [-10.033, 2.838, 4.013], [-6.02, 2.838, 4.013], [-2.007, 1.419, 6.02], [-14.047, 1.419, 6.02], [-10.033, 1.419, 6.02], [-6.02, 1.419, 6.02], [0.0, 0.0, 6.02], [-12.04, 0.0, 6.02], [-8.027, 0.0, 6.02], [-4.013, 0.0, 6.02], [-12.027, 4.184, 7.967], [-6.037, 2.908, 7.968], [-4.005, 4.222, 7.991], [-14.06, 2.87, 7.99], [-0.005, 4.282, 8.07], [-8.044, 4.3, 8.076], [-2.004, 2.815, 8.069], [-10.018, 2.794, 8.075], [-12.114, 5.573, 9.944], [-5.948, 1.521, 9.944], [-13.969, 1.488, 9.992], [-4.094, 5.604, 9.995], [-2.055, 1.347, 10.072], [-16.007, 0.068, 10.076], [-7.967, 0.084, 10.09], [-10.089, 1.327, 10.086], [-13.08, 2.286, 12.241], [-4.984, 4.802, 12.242], [-12.864, 4.966, 12.263], [-5.208, 2.118, 12.266], [-7.675, 4.8, 12.316], [-10.389, 2.284, 12.315], [-2.333, 2.08, 12.382], [-15.721, 5.009, 12.384], [-9.029, 0.707, 13.986], [-1.004, 3.543, 14.029], [-3.646, 0.576, 14.073], [-14.418, 0.836, 14.076], [-11.654, 3.67, 14.181], [-6.411, 3.421, 14.182], [-9.031, 3.544, 14.195], [-11.747, 0.786, 14.21], [-3.731, 3.467, 14.213], [-6.311, 0.622, 14.214], [-14.332, 3.615, 14.22], [-1.003, 0.704, 14.241], [-2.34, 4.922, 16.121], [-15.718, 2.163, 16.122], [-10.352, 5.014, 16.136], [-7.707, 2.076, 16.138], [-10.358, 2.142, 16.135], [-7.701, 4.943, 16.137], [-2.341, 2.107, 16.142], [-15.717, 4.984, 16.144], [-5.013, 2.056, 16.152], [-13.045, 5.03, 16.152], [-5.019, 4.906, 16.163], [-13.039, 2.182, 16.163], [-9.028, 3.541, 18.042], [-6.356, 0.676, 18.047], [-14.38, 3.568, 18.039], [-11.698, 0.73, 18.045], [-3.676, 3.515, 18.04], [-1.002, 0.703, 18.032], [-9.028, 0.705, 18.24], [-6.356, 3.52, 18.231], [-14.38, 0.728, 18.233], [-11.701, 3.566, 18.229], [-3.677, 0.682, 18.234], [-1.003, 3.543, 18.231], [-7.69, 2.119, 20.131], [-5.016, 4.947, 20.127], [-13.04, 2.14, 20.124], [-10.365, 4.969, 20.129], [-2.341, 2.117, 20.121], [-15.718, 4.97, 20.119], [-10.364, 2.132, 20.318], [-7.691, 4.956, 20.32], [-15.718, 2.13, 20.311], [-13.04, 4.975, 20.315], [-5.017, 2.111, 20.319], [-2.34, 4.956, 20.313], [-11.7, 0.71, 22.222], [-9.026, 3.544, 22.228], [-1.001, 0.704, 22.215], [-14.377, 3.546, 22.215], [-6.352, 0.702, 22.228], [-3.677, 3.539, 22.221], [-9.026, 0.709, 22.227], [-6.353, 3.543, 22.227], [-14.377, 0.711, 22.215], [-11.7, 3.549, 22.222], [-3.678, 0.704, 22.222], [-1.002, 3.545, 22.216], [-10.362, 2.122, 24.133], [-7.687, 4.965, 24.136], [-15.713, 2.12, 24.115], [-13.037, 4.957, 24.12], [-5.015, 2.127, 24.132], [-2.339, 4.961, 24.122], [-10.36, 4.964, 24.323], [-7.689, 2.13, 24.328], [-15.714, 4.96, 24.303], [-13.036, 2.12, 24.309], [-5.016, 4.968, 24.322], [-2.341, 2.125, 24.309], [-9.023, 0.712, 26.229], [-6.352, 3.557, 26.224], [-14.373, 0.695, 26.194], [-11.694, 3.534, 26.205], [-3.684, 0.716, 26.212], [-1.001, 3.542, 26.192], [-11.7, 0.693, 26.401], [-9.023, 3.549, 26.42], [-1.004, 0.702, 26.376], [-14.368, 3.532, 26.377], [-6.352, 0.722, 26.419], [-3.679, 3.556, 26.4]]}, "structure_relaxed_in_r2scan": {"lattice_angstrom": [[0.0, 5.676, 0.0], [-16.053, 0.0, 0.0], [-4.852, -2.806, 44.55]], "species": ["Al", "Al", "Al", "Al", "Al", "Al", "Al", "Al", "Al", "Al", "Al", "Al", "Ti", "Ti", "Ti", "Ti", "Al", "Ti", "Ti", "Al", "Al", "Al", "Al", "Al", "Ge", "Ge", "Ge", "Ge", "Ge", "Ge", "Ge", "Ge", "Ti", "Ti", "Ge", "Ge", "Ge", "Ge", "Ge", "Ge", "Ge", "Ge", "Ge", "Ge", "Ge", "Ge", "Ge", "Ge", "Ge", "Ge", "Ge", "Ge", "Ge", "Ge", "Ge", "Ge", "Ge", "Ge", "Ge", "Ge", "Ge", "Ge", "Ge", "Ge", "Ge", "Ge", "Ge", "Ge", "Ge", "Ge", "Ge", "Ge", "Ge", "Ge", "Ge", "Ge", "Ge", "Ge", "Ge", "Ge", "Ge", "Ge", "Ge", "Ge", "Ge", "Ge", "Ge", "Ge", "Ge", "Ge", "Ge", "Ge", "Ge", "Ge", "Ge", "Ge", "Ge", "Ge", "Ge", "Ge", "Ge", "Ge", "Ge", "Ge", "Ge", "Ge", "Ge", "Ge", "Ge", "Ge", "Ge", "Ge", "Ge", "Ge", "Ge", "Ge", "Ge", "Ge", "Ge", "Ge", "Ge", "Ge", "Ge", "Ge", "Ge", "Ge", "Ge", "Ge", "Ge", "Ge", "Al", "Al", "Al", "Al", "Al", "Al", "Ti", "Ti", "Ti", "Ti", "Ti", "Ti", "Al", "Al", "Al", "Al", "Al", "Al", "Al", "Al", "Al", "Al", "Al", "Al", "Ti", "Ti", "Ti", "Ti", "Ti", "Ti", "Al", "Al", "Al", "Al", "Al", "Al", "Al", "Al", "Al", "Al", "Al", "Al", "Ti", "Ti", "Ti", "Ti", "Ti", "Ti", "Al", "Al", "Al", "Al", "Al", "Al", "Al", "Al", "Al", "Al", "Al", "Al", "Ti", "Ti", "Ti", "Ti", "Ti", "Ti", "Al", "Al", "Al", "Al", "Al", "Al", "Al", "Al", "Al", "Al", "Al", "Al", "Ti", "Ti", "Ti", "Ti", "Ti", "Ti"], "cartesian_positions_angstrom": [[-5.51, 2.073, -16.288], [-8.181, 2.045, -16.299], [-2.819, 4.984, -16.254], [-10.852, 4.927, -16.304], [-13.537, 4.924, -16.298], [-8.18, 4.905, -16.289], [-10.859, 2.088, -16.296], [-2.821, 2.134, -16.254], [-5.521, 4.931, -16.257], [-13.539, 2.088, -16.288], [-0.17, 2.113, -16.239], [-16.213, 4.958, -16.254], [-4.112, 0.731, -14.324], [-6.875, 3.409, -14.356], [-9.497, 0.664, -14.333], [-12.228, 3.504, -14.387], [-4.244, 3.613, -14.3], [-14.835, 0.668, -14.334], [-1.544, 3.605, -14.25], [-9.538, 3.48, -14.278], [-14.93, 3.475, -14.263], [-12.158, 0.631, -14.248], [-6.781, 0.579, -14.152], [-1.429, 0.804, -14.133], [-5.505, 2.166, -12.471], [-8.138, 4.769, -12.46], [-10.83, 2.167, -12.437], [-13.445, 4.84, -12.388], [-0.119, 4.928, -12.392], [-13.675, 2.105, -12.387], [-3.149, 4.922, -12.334], [-2.806, 2.271, -12.274], [-10.713, 5.017, -12.084], [-8.182, 2.049, -12.075], [-5.954, 1.345, -10.124], [-10.019, 1.438, -10.071], [-8.014, 5.593, -10.108], [-0.032, 0.13, -10.093], [-3.923, 5.577, -10.003], [-12.084, 5.527, -9.978], [-13.97, 1.419, -9.982], [-2.087, 1.493, -9.989], [-6.001, 2.774, -8.083], [-0.009, 4.33, -8.082], [-10.054, 2.818, -8.031], [-1.994, 2.893, -8.002], [-8.015, 4.205, -8.044], [-14.08, 2.875, -8.017], [-4.026, 4.212, -7.993], [-12.049, 4.216, -7.954], [-14.047, 1.419, -6.02], [-10.033, 1.419, -6.02], [-6.02, 1.419, -6.02], [-2.007, 1.419, -6.02], [-12.04, 0.0, -6.02], [-8.027, 0.0, -6.02], [-4.013, 0.0, -6.02], [0.0, 0.0, -6.02], [-12.04, 4.257, -4.013], [-8.027, 4.257, -4.013], [-4.013, 4.257, -4.013], [0.0, 4.257, -4.013], [-10.033, 2.838, -4.013], [-6.02, 2.838, -4.013], [-2.007, 2.838, -4.013], [-14.047, 2.838, -4.013], [-10.033, 1.419, -2.007], [-6.02, 1.419, -2.007], [-2.007, 1.419, -2.007], [-14.047, 1.419, -2.007], [-8.027, 0.0, -2.007], [-4.013, 0.0, -2.007], [0.0, 0.0, -2.007], [-12.04, 0.0, -2.007], [-8.027, 4.257, 0.0], [-4.013, 4.257, 0.0], [0.0, 4.257, 0.0], [-12.04, 4.257, 0.0], [-6.02, 2.838, 0.0], [-2.007, 2.838, 0.0], [-14.047, 2.838, 0.0], [-10.033, 2.838, 0.0], [-6.02, 1.419, 2.007], [-2.007, 1.419, 2.007], [-14.047, 1.419, 2.007], [-10.033, 1.419, 2.007], [-4.013, 0.0, 2.007], [0.0, 0.0, 2.007], [-12.04, 0.0, 2.007], [-8.027, 0.0, 2.007], [-4.013, 4.257, 4.013], [0.0, 4.257, 4.013], [-12.04, 4.257, 4.013], [-8.027, 4.257, 4.013], [-2.007, 2.838, 4.013], [-14.047, 2.838, 4.013], [-10.033, 2.838, 4.013], [-6.02, 2.838, 4.013], [-2.007, 1.419, 6.02], [-14.047, 1.419, 6.02], [-10.033, 1.419, 6.02], [-6.02, 1.419, 6.02], [0.0, 0.0, 6.02], [-12.04, 0.0, 6.02], [-8.027, 0.0, 6.02], [-4.013, 0.0, 6.02], [-12.022, 4.186, 7.967], [-6.037, 2.908, 7.968], [-3.998, 4.206, 7.984], [-14.061, 2.887, 7.985], [-0.009, 4.286, 8.06], [-8.042, 4.298, 8.071], [-1.996, 2.808, 8.06], [-10.017, 2.795, 8.071], [-12.117, 5.601, 9.923], [-5.939, 1.49, 9.924], [-13.974, 1.488, 9.966], [-4.081, 5.604, 9.966], [-2.052, 1.35, 10.062], [-16.004, 0.068, 10.063], [-7.966, 0.082, 10.08], [-10.09, 1.334, 10.079], [-13.08, 2.282, 12.213], [-4.98, 4.804, 12.211], [-12.834, 4.969, 12.26], [-5.221, 2.122, 12.262], [-7.698, 4.789, 12.32], [-10.359, 2.297, 12.321], [-2.287, 2.05, 12.391], [-15.769, 5.037, 12.391], [-9.028, 0.707, 13.978], [-1.002, 3.544, 14.038], [-3.638, 0.549, 14.066], [-14.419, 0.863, 14.067], [-11.641, 3.677, 14.187], [-6.415, 3.412, 14.19], [-9.027, 3.544, 14.206], [-11.73, 0.795, 14.216], [-3.726, 3.435, 14.196], [-6.327, 0.617, 14.216], [-14.331, 3.652, 14.192], [-1.001, 0.706, 14.254], [-2.339, 4.908, 16.113], [-15.717, 2.18, 16.114], [-10.345, 5.023, 16.128], [-7.709, 2.065, 16.129], [-10.357, 2.148, 16.152], [-7.698, 4.94, 16.153], [-2.34, 2.099, 16.143], [-15.715, 4.988, 16.143], [-5.013, 2.045, 16.147], [-13.042, 5.043, 16.145], [-5.017, 4.895, 16.15], [-13.038, 2.193, 16.148], [-9.027, 3.543, 18.04], [-6.348, 0.673, 18.055], [-14.377, 3.583, 18.042], [-11.705, 0.74, 18.052], [-3.677, 3.504, 18.044], [-1.002, 0.706, 18.049], [-9.027, 0.705, 18.231], [-6.352, 3.505, 18.218], [-14.383, 0.745, 18.222], [-11.701, 3.583, 18.216], [-3.672, 0.667, 18.223], [-1.0, 3.543, 18.225], [-7.688, 2.114, 20.115], [-5.014, 4.938, 20.115], [-13.04, 2.149, 20.111], [-10.364, 4.972, 20.113], [-2.34, 2.116, 20.11], [-15.716, 4.973, 20.109], [-10.363, 2.138, 20.288], [-7.689, 4.948, 20.292], [-15.719, 2.133, 20.29], [-13.038, 4.982, 20.287], [-5.017, 2.102, 20.291], [-2.335, 4.956, 20.291], [-11.702, 0.709, 22.204], [-9.025, 3.545, 22.21], [-1.002, 0.706, 22.203], [-14.376, 3.544, 22.2], [-6.353, 0.703, 22.212], [-3.676, 3.541, 22.207], [-9.026, 0.707, 22.208], [-6.352, 3.538, 22.215], [-14.378, 0.71, 22.2], [-11.7, 3.548, 22.206], [-3.677, 0.699, 22.206], [-1.002, 3.543, 22.206], [-10.362, 2.122, 24.125], [-7.687, 4.97, 24.128], [-15.717, 2.121, 24.115], [-13.04, 4.952, 24.115], [-5.014, 2.131, 24.131], [-2.342, 4.963, 24.127], [-10.362, 4.962, 24.303], [-7.686, 2.134, 24.312], [-15.713, 4.959, 24.292], [-13.037, 2.115, 24.292], [-5.016, 4.971, 24.308], [-2.339, 2.122, 24.296], [-9.022, 0.715, 26.206], [-6.353, 3.565, 26.207], [-14.37, 0.691, 26.18], [-11.699, 3.528, 26.18], [-3.678, 0.718, 26.198], [-0.998, 3.534, 26.184], [-11.69, 0.691, 26.358], [-9.021, 3.551, 26.384], [-0.995, 0.696, 26.35], [-14.374, 3.533, 26.351], [-6.348, 0.725, 26.39], [-3.679, 3.555, 26.371]]}}, {"contact_face": "(010)", "contact_strains_percent": [2.5, -5.2], "area_angstrom2": 91.1, "formula": "Al54Ge104Ti30", "electron_barrier_eV": 0.43, "hole_barrier_eV": 0.23, "interface_energy_J_per_m2": 0.97, "k_mesh": [4, 2, 1], "largest_force_eV_per_angstrom": 0.04, "relaxation_settled": true, "thickest_mixed_layer_angstrom": 2.2, "contact_atoms": 84, "contact_atoms_over_3.6_angstrom_from_the_semiconductors": 56, "structure_from_the_learned_potential": {"lattice_angstrom": [[8.027, 0.0, 0.0], [0.0, 11.351, 0.0], [3.014, 4.949, 40.53]], "species": ["Al", "Al", "Al", "Al", "Al", "Al", "Al", "Al", "Al", "Al", "Al", "Al", "Ti", "Ti", "Ti", "Ti", "Ti", "Ti", "Al", "Al", "Al", "Al", "Al", "Al", "Ge", "Ge", "Ge", "Ge", "Ge", "Ge", "Ge", "Ge", "Ge", "Ge", "Ge", "Ge", "Ge", "Ge", "Ge", "Ge", "Ge", "Ge", "Ge", "Ge", "Ge", "Ge", "Ge", "Ge", "Ge", "Ge", "Ge", "Ge", "Ge", "Ge", "Ge", "Ge", "Ge", "Ge", "Ge", "Ge", "Ge", "Ge", "Ge", "Ge", "Ge", "Ge", "Ge", "Ge", "Ge", "Ge", "Ge", "Ge", "Ge", "Ge", "Ge", "Ge", "Ge", "Ge", "Ge", "Ge", "Ge", "Ge", "Ge", "Ge", "Ge", "Ge", "Ge", "Ge", "Ge", "Ge", "Ge", "Ge", "Ge", "Ge", "Ge", "Ge", "Ge", "Ge", "Ge", "Ge", "Ge", "Ge", "Ge", "Ge", "Ge", "Ge", "Ge", "Ge", "Ge", "Ge", "Ge", "Ge", "Ge", "Ge", "Ge", "Ge", "Ge", "Ge", "Ge", "Ge", "Ge", "Ge", "Ge", "Ge", "Al", "Ge", "Ge", "Ge", "Ti", "Ti", "Ti", "Ti", "Ti", "Ti", "Al", "Al", "Al", "Al", "Ge", "Al", "Al", "Al", "Al", "Al", "Ti", "Ti", "Al", "Al", "Ti", "Ti", "Ti", "Ti", "Al", "Al", "Al", "Al", "Al", "Al", "Al", "Al", "Al", "Al", "Al", "Al", "Ti", "Ti", "Ti", "Ti", "Ti", "Ti", "Al", "Al", "Al", "Al", "Al", "Al", "Al", "Al", "Al", "Al", "Al", "Al", "Ti", "Ti", "Ti", "Ti", "Ti", "Ti"], "cartesian_positions_angstrom": [[7.024, 0.708, -16.193], [3.011, 0.708, -16.193], [4.993, 10.171, -16.166], [0.98, 10.171, -16.165], [1.029, 2.596, -16.166], [5.042, 2.596, -16.166], [7.006, 8.271, -16.108], [2.992, 8.271, -16.108], [3.03, 4.497, -16.108], [7.043, 4.498, -16.108], [1.004, 6.384, -16.068], [5.017, 6.384, -16.068], [1.005, 0.706, -14.244], [5.018, 0.706, -14.244], [0.931, 8.321, -14.195], [4.944, 8.321, -14.195], [1.082, 4.449, -14.193], [5.096, 4.449, -14.193], [2.951, 10.254, -14.143], [6.964, 10.254, -14.143], [3.072, 2.513, -14.14], [7.085, 2.513, -14.14], [7.024, 6.389, -13.95], [3.011, 6.389, -13.95], [5.267, 2.487, -12.229], [1.254, 2.487, -12.229], [0.747, 10.278, -12.223], [4.76, 10.278, -12.223], [6.65, 8.367, -12.142], [7.398, 4.415, -12.152], [2.636, 8.368, -12.142], [3.385, 4.415, -12.152], [6.048, 7.113, -10.056], [2.034, 7.113, -10.056], [8.0, 5.662, -10.058], [6.003, 1.45, -10.056], [3.986, 5.662, -10.058], [1.99, 1.451, -10.056], [0.029, 11.326, -10.053], [4.043, 11.326, -10.053], [1.985, 8.51, -8.031], [5.999, 8.51, -8.031], [2.03, 2.847, -8.031], [6.043, 2.847, -8.031], [4.036, 4.262, -8.033], [0.022, 4.262, -8.033], [8.005, 9.926, -8.032], [3.992, 9.926, -8.032], [6.02, 7.095, -6.02], [6.02, 1.419, -6.02], [2.007, 7.095, -6.02], [2.007, 1.419, -6.02], [0.0, 0.0, -6.02], [0.0, 5.676, -6.02], [4.013, 0.0, -6.02], [4.013, 5.676, -6.02], [0.0, 9.932, -4.013], [0.0, 4.257, -4.013], [4.013, 9.932, -4.013], [4.013, 4.257, -4.013], [2.007, 2.838, -4.013], [2.007, 8.514, -4.013], [6.02, 2.838, -4.013], [6.02, 8.514, -4.013], [2.007, 1.419, -2.007], [2.007, 7.095, -2.007], [6.02, 1.419, -2.007], [6.02, 7.095, -2.007], [4.013, 5.676, -2.007], [4.013, 0.0, -2.007], [0.0, 5.676, -2.007], [0.0, 0.0, -2.007], [4.013, 4.257, 0.0], [4.013, 9.932, 0.0], [0.0, 4.257, 0.0], [0.0, 9.932, 0.0], [6.02, 8.514, 0.0], [6.02, 2.838, 0.0], [2.007, 8.514, 0.0], [2.007, 2.838, 0.0], [6.02, 7.095, 2.007], [6.02, 1.419, 2.007], [2.007, 7.095, 2.007], [2.007, 1.419, 2.007], [0.0, 0.0, 2.007], [0.0, 5.676, 2.007], [4.013, 0.0, 2.007], [4.013, 5.676, 2.007], [0.0, 9.932, 4.013], [0.0, 4.257, 4.013], [4.013, 9.932, 4.013], [4.013, 4.257, 4.013], [2.007, 2.838, 4.013], [2.007, 8.514, 4.013], [6.02, 2.838, 4.013], [6.02, 8.514, 4.013], [2.007, 1.419, 6.02], [2.007, 7.095, 6.02], [6.02, 1.419, 6.02], [6.02, 7.095, 6.02], [4.013, 5.676, 6.02], [4.013, 0.0, 6.02], [0.0, 5.676, 6.02], [0.0, 0.0, 6.02], [2.003, 2.958, 7.942], [6.017, 2.955, 7.954], [8.022, 9.818, 7.991], [4.015, 9.818, 7.99], [4.011, 4.355, 8.079], [8.023, 4.354, 8.079], [2.005, 8.404, 8.114], [6.018, 8.391, 8.107], [2.004, 1.442, 9.802], [6.017, 1.44, 9.823], [4.007, 0.06, 9.825], [8.026, 0.06, 9.824], [4.032, 5.642, 10.235], [8.006, 5.64, 10.236], [2.005, 7.12, 10.288], [6.019, 7.176, 10.302], [2.009, 2.284, 12.078], [4.054, 10.814, 12.178], [7.982, 10.824, 12.181], [6.023, 2.013, 12.193], [6.021, 8.93, 12.177], [0.063, 4.093, 12.262], [3.951, 4.095, 12.263], [2.003, 8.697, 12.3], [3.98, 1.841, 13.908], [0.031, 1.842, 13.91], [0.029, 9.291, 14.139], [3.98, 9.291, 14.14], [4.111, 5.785, 14.206], [7.924, 5.783, 14.206], [6.017, 3.821, 14.289], [2.006, 11.268, 14.279], [2.005, 3.947, 14.305], [6.018, 11.269, 14.285], [6.017, 7.588, 14.364], [2.004, 7.475, 14.49], [4.014, -0.015, 16.132], [8.024, -0.015, 16.133], [8.022, 3.746, 16.146], [4.016, 3.746, 16.145], [2.007, 1.873, 16.281], [6.02, 1.862, 16.308], [0.014, 7.561, 16.305], [3.997, 7.561, 16.305], [6.02, 5.649, 16.387], [6.022, 9.447, 16.403], [2.007, 5.625, 16.435], [2.008, 9.471, 16.42], [2.008, 3.735, 18.283], [2.008, 11.358, 18.274], [2.008, 7.552, 18.331], [6.021, 3.74, 18.276], [6.021, 11.35, 18.272], [6.021, 7.553, 18.324], [8.024, 5.637, 18.322], [8.027, 1.87, 18.259], [8.027, 9.465, 18.315], [4.019, 5.637, 18.322], [4.014, 1.87, 18.259], [4.015, 9.464, 18.315], [2.009, 5.636, 20.206], [2.009, 1.865, 20.185], [2.009, 9.467, 20.201], [6.022, 5.638, 20.199], [6.022, 1.863, 20.185], [6.022, 9.468, 20.2], [8.026, 3.736, 20.402], [8.028, 11.349, 20.412], [8.029, 7.562, 20.41], [4.015, 3.736, 20.402], [4.015, 11.349, 20.412], [4.017, 7.562, 20.41], [2.006, 3.738, 22.28], [2.01, 11.339, 22.299], [2.013, 7.571, 22.279], [6.02, 3.739, 22.278], [6.023, 11.338, 22.299], [6.026, 7.571, 22.278], [8.031, 5.654, 22.456], [8.024, 1.85, 22.515], [8.037, 9.467, 22.509], [4.017, 5.653, 22.456], [4.013, 1.85, 22.515], [4.023, 9.467, 22.509]]}, "structure_relaxed_in_r2scan": {"lattice_angstrom": [[8.027, 0.0, 0.0], [0.0, 11.351, 0.0], [3.017, 4.974, 40.483]], "species": ["Al", "Al", "Al", "Al", "Al", "Al", "Al", "Al", "Al", "Al", "Al", "Al", "Ti", "Ti", "Ti", "Ti", "Ti", "Ti", "Al", "Al", "Al", "Al", "Al", "Al", "Ge", "Ge", "Ge", "Ge", "Ge", "Ge", "Ge", "Ge", "Ge", "Ge", "Ge", "Ge", "Ge", "Ge", "Ge", "Ge", "Ge", "Ge", "Ge", "Ge", "Ge", "Ge", "Ge", "Ge", "Ge", "Ge", "Ge", "Ge", "Ge", "Ge", "Ge", "Ge", "Ge", "Ge", "Ge", "Ge", "Ge", "Ge", "Ge", "Ge", "Ge", "Ge", "Ge", "Ge", "Ge", "Ge", "Ge", "Ge", "Ge", "Ge", "Ge", "Ge", "Ge", "Ge", "Ge", "Ge", "Ge", "Ge", "Ge", "Ge", "Ge", "Ge", "Ge", "Ge", "Ge", "Ge", "Ge", "Ge", "Ge", "Ge", "Ge", "Ge", "Ge", "Ge", "Ge", "Ge", "Ge", "Ge", "Ge", "Ge", "Ge", "Ge", "Ge", "Ge", "Ge", "Ge", "Ge", "Ge", "Ge", "Ge", "Ge", "Ge", "Ge", "Ge", "Ge", "Ge", "Ge", "Ge", "Ge", "Ge", "Al", "Ge", "Ge", "Ge", "Ti", "Ti", "Ti", "Ti", "Ti", "Ti", "Al", "Al", "Al", "Al", "Ge", "Al", "Al", "Al", "Al", "Al", "Ti", "Ti", "Al", "Al", "Ti", "Ti", "Ti", "Ti", "Al", "Al", "Al", "Al", "Al", "Al", "Al", "Al", "Al", "Al", "Al", "Al", "Ti", "Ti", "Ti", "Ti", "Ti", "Ti", "Al", "Al", "Al", "Al", "Al", "Al", "Al", "Al", "Al", "Al", "Al", "Al", "Ti", "Ti", "Ti", "Ti", "Ti", "Ti"], "cartesian_positions_angstrom": [[7.019, 0.707, -16.185], [3.005, 0.708, -16.188], [4.981, 10.17, -16.142], [0.967, 10.17, -16.142], [1.029, 2.597, -16.152], [5.043, 2.597, -16.152], [6.993, 8.265, -16.074], [2.98, 8.264, -16.074], [3.03, 4.505, -16.085], [7.043, 4.504, -16.086], [0.998, 6.386, -15.999], [5.011, 6.387, -15.998], [0.999, 0.711, -14.248], [5.013, 0.71, -14.247], [0.902, 8.354, -14.152], [4.913, 8.354, -14.152], [1.09, 4.413, -14.162], [5.107, 4.415, -14.161], [2.945, 10.278, -14.116], [6.96, 10.278, -14.115], [3.065, 2.496, -14.129], [7.077, 2.495, -14.125], [7.019, 6.382, -13.914], [3.005, 6.38, -13.911], [5.22, 2.43, -12.213], [1.212, 2.434, -12.213], [0.799, 10.343, -12.216], [4.806, 10.342, -12.214], [6.701, 8.366, -12.127], [7.344, 4.391, -12.121], [2.688, 8.374, -12.122], [3.336, 4.382, -12.116], [6.05, 7.116, -10.06], [2.036, 7.116, -10.06], [7.998, 5.656, -10.061], [5.996, 1.45, -10.026], [3.984, 5.658, -10.061], [1.978, 1.448, -10.026], [0.024, 11.318, -10.027], [4.04, 11.322, -10.026], [1.986, 8.504, -8.031], [5.999, 8.504, -8.031], [2.029, 2.856, -8.016], [6.042, 2.856, -8.016], [4.035, 4.268, -8.032], [0.022, 4.268, -8.032], [8.005, 9.914, -8.016], [3.992, 9.915, -8.016], [6.02, 7.095, -6.02], [6.02, 1.419, -6.02], [2.007, 7.095, -6.02], [2.007, 1.419, -6.02], [0.0, 0.0, -6.02], [0.0, 5.676, -6.02], [4.013, 0.0, -6.02], [4.013, 5.676, -6.02], [0.0, 9.932, -4.013], [0.0, 4.257, -4.013], [4.013, 9.932, -4.013], [4.013, 4.257, -4.013], [2.007, 2.838, -4.013], [2.007, 8.514, -4.013], [6.02, 2.838, -4.013], [6.02, 8.514, -4.013], [2.007, 1.419, -2.007], [2.007, 7.095, -2.007], [6.02, 1.419, -2.007], [6.02, 7.095, -2.007], [4.013, 5.676, -2.007], [4.013, 0.0, -2.007], [0.0, 5.676, -2.007], [0.0, 0.0, -2.007], [4.013, 4.257, 0.0], [4.013, 9.932, 0.0], [0.0, 4.257, 0.0], [0.0, 9.932, 0.0], [6.02, 8.514, 0.0], [6.02, 2.838, 0.0], [2.007, 8.514, 0.0], [2.007, 2.838, 0.0], [6.02, 7.095, 2.007], [6.02, 1.419, 2.007], [2.007, 7.095, 2.007], [2.007, 1.419, 2.007], [0.0, 0.0, 2.007], [0.0, 5.676, 2.007], [4.013, 0.0, 2.007], [4.013, 5.676, 2.007], [0.0, 9.932, 4.013], [0.0, 4.257, 4.013], [4.013, 9.932, 4.013], [4.013, 4.257, 4.013], [2.007, 2.838, 4.013], [2.007, 8.514, 4.013], [6.02, 2.838, 4.013], [6.02, 8.514, 4.013], [2.007, 1.419, 6.02], [2.007, 7.095, 6.02], [6.02, 1.419, 6.02], [6.02, 7.095, 6.02], [4.013, 5.676, 6.02], [4.013, 0.0, 6.02], [0.0, 5.676, 6.02], [0.0, 0.0, 6.02], [2.007, 2.953, 7.946], [6.02, 2.959, 7.945], [8.026, 9.823, 7.993], [4.015, 9.824, 7.994], [4.017, 4.35, 8.068], [8.024, 4.349, 8.068], [2.007, 8.412, 8.098], [6.02, 8.402, 8.085], [2.005, 1.427, 9.798], [6.019, 1.44, 9.8], [4.02, 0.049, 9.839], [8.017, 0.049, 9.838], [4.032, 5.652, 10.2], [8.01, 5.652, 10.199], [2.007, 7.106, 10.248], [6.021, 7.186, 10.267], [2.004, 2.235, 12.087], [4.077, 10.955, 12.256], [7.964, 10.954, 12.256], [6.02, 1.925, 12.197], [6.02, 8.909, 12.16], [0.119, 4.17, 12.279], [3.898, 4.168, 12.279], [2.008, 8.557, 12.318], [3.979, 1.893, 13.87], [0.034, 1.892, 13.872], [0.049, 9.27, 14.11], [3.967, 9.27, 14.109], [4.151, 5.842, 14.169], [7.891, 5.842, 14.169], [6.022, 3.854, 14.215], [2.008, 11.272, 14.221], [2.008, 4.05, 14.262], [6.022, 11.274, 14.254], [6.02, 7.617, 14.355], [2.007, 7.442, 14.509], [4.015, 0.007, 16.093], [8.029, 0.006, 16.094], [8.021, 3.791, 16.098], [4.021, 3.79, 16.098], [2.008, 1.911, 16.256], [6.023, 1.896, 16.28], [0.021, 7.581, 16.3], [3.998, 7.58, 16.299], [6.022, 5.686, 16.388], [6.022, 9.453, 16.388], [2.008, 5.659, 16.447], [2.009, 9.48, 16.381], [2.009, 3.764, 18.259], [2.009, 11.379, 18.24], [2.009, 7.58, 18.32], [6.022, 3.766, 18.246], [6.023, 11.371, 18.242], [6.022, 7.584, 18.319], [8.02, 5.656, 18.303], [8.028, 1.892, 18.224], [8.029, 9.497, 18.295], [4.024, 5.654, 18.302], [4.017, 1.892, 18.224], [4.016, 9.498, 18.294], [2.009, 5.659, 20.19], [2.011, 1.89, 20.154], [2.008, 9.496, 20.192], [6.021, 5.663, 20.177], [6.024, 1.887, 20.152], [6.02, 9.502, 20.188], [8.026, 3.757, 20.376], [8.028, 11.377, 20.389], [8.028, 7.588, 20.384], [4.017, 3.757, 20.375], [4.017, 11.378, 20.388], [4.018, 7.588, 20.383], [2.006, 3.756, 22.249], [2.009, 11.373, 22.291], [2.012, 7.594, 22.253], [6.019, 3.759, 22.246], [6.023, 11.371, 22.293], [6.027, 7.596, 22.249], [8.029, 5.673, 22.423], [8.016, 1.876, 22.508], [8.041, 9.502, 22.497], [4.016, 5.673, 22.422], [4.009, 1.876, 22.507], [4.025, 9.501, 22.495]]}}, {"contact_face": "(001)", "contact_strains_percent": [2.5, -6.0], "area_angstrom2": 91.1, "formula": "Al52Ge100Ti33", "electron_barrier_eV": 0.47, "hole_barrier_eV": 0.19, "interface_energy_J_per_m2": 0.98, "depth_of_the_deepest_atom_whose_bonding_differs_from_the_bulks_angstrom": 3.9, "k_mesh": [4, 2, 1], "largest_force_eV_per_angstrom": 0.083, "relaxation_settled": true, "thickest_mixed_layer_angstrom": 0.9, "contact_atoms": 85, "contact_atoms_over_3.6_angstrom_from_the_semiconductors": 60, "structure_from_the_learned_potential": {"lattice_angstrom": [[8.027, 0.0, 0.0], [0.0, 11.351, 0.0], [-2.025, 0.604, 39.125]], "species": ["Al", "Al", "Al", "Al", "Al", "Al", "Al", "Al", "Al", "Al", "Al", "Al", "Ti", "Al", "Ti", "Ti", "Ti", "Ti", "Al", "Ti", "Ti", "Al", "Al", "Ge", "Ge", "Ge", "Ge", "Ge", "Ge", "Ge", "Ge", "Ge", "Ge", "Ge", "Ge", "Ge", "Ge", "Ge", "Ge", "Ge", "Ge", "Ge", "Ge", "Ge", "Ge", "Ge", "Ge", "Ge", "Ge", "Ge", "Ge", "Ge", "Ge", "Ge", "Ge", "Ge", "Ge", "Ge", "Ge", "Ge", "Ge", "Ge", "Ge", "Ge", "Ge", "Ge", "Ge", "Ge", "Ge", "Ge", "Ge", "Ge", "Ge", "Ge", "Ge", "Ge", "Ge", "Ge", "Ge", "Ge", "Ge", "Ge", "Ge", "Ge", "Ge", "Ge", "Ge", "Ge", "Ge", "Ge", "Ge", "Ge", "Ge", "Ge", "Ge", "Ge", "Ge", "Ge", "Ge", "Ge", "Ge", "Ge", "Ge", "Ge", "Ge", "Ge", "Ge", "Ge", "Ge", "Ge", "Ge", "Ge", "Ge", "Ti", "Ti", "Ge", "Ge", "Ge", "Ge", "Ge", "Ge", "Ge", "Ge", "Ge", "Ge", "Ti", "Ti", "Ti", "Ti", "Al", "Al", "Ti", "Ti", "Ti", "Ti", "Al", "Al", "Al", "Al", "Al", "Al", "Al", "Al", "Al", "Al", "Al", "Al", "Al", "Al", "Ti", "Ti", "Ti", "Ti", "Al", "Al", "Al", "Al", "Ti", "Ti", "Ti", "Ti", "Al", "Al", "Al", "Al", "Al", "Al", "Al", "Al", "Al", "Al", "Al", "Al", "Ti", "Ti", "Ti", "Ti", "Al", "Al", "Al", "Al", "Ti", "Ti", "Ti", "Ti"], "cartesian_positions_angstrom": [[4.104, 7.363, -16.186], [0.017, 7.328, -16.183], [6.008, 5.418, -16.169], [2.045, 5.532, -16.114], [2.051, 9.056, -16.075], [6.076, 9.099, -16.065], [4.04, 11.073, -16.018], [3.968, 3.513, -16.018], [0.035, 11.1, -16.007], [6.019, 1.739, -15.989], [8.01, 3.544, -15.993], [1.998, 1.723, -15.977], [6.218, 7.015, -14.113], [6.074, 11.056, -14.082], [0.083, 9.136, -14.058], [1.956, 3.86, -14.044], [5.827, 3.862, -14.036], [4.069, 9.101, -14.041], [2.046, 10.994, -13.956], [4.008, 1.508, -13.963], [0.031, 1.607, -13.919], [3.706, 6.045, -13.906], [0.955, 6.48, -13.801], [7.786, 4.609, -12.575], [2.157, 8.349, -12.446], [3.921, 4.052, -12.24], [5.993, 1.851, -12.235], [6.073, 8.778, -12.194], [2.046, 2.025, -12.206], [4.193, 10.757, -12.092], [7.973, 10.735, -12.09], [7.997, 5.658, -10.298], [2.005, 7.102, -10.262], [6.007, 7.147, -10.236], [4.005, 5.612, -10.217], [2.02, 1.43, -9.85], [6.022, 1.436, -9.827], [0.011, 0.054, -9.771], [4.021, 0.035, -9.762], [8.028, 4.375, -8.121], [2.007, 8.403, -8.107], [6.018, 8.413, -8.081], [4.016, 4.349, -8.072], [2.005, 2.953, -7.974], [6.03, 2.962, -7.961], [0.004, 9.816, -7.963], [4.012, 9.81, -7.95], [6.02, 7.095, -6.02], [6.02, 1.419, -6.02], [2.007, 7.095, -6.02], [2.007, 1.419, -6.02], [0.0, 0.0, -6.02], [0.0, 5.676, -6.02], [4.013, 0.0, -6.02], [4.013, 5.676, -6.02], [0.0, 9.932, -4.013], [0.0, 4.257, -4.013], [4.013, 9.932, -4.013], [4.013, 4.257, -4.013], [2.007, 2.838, -4.013], [2.007, 8.514, -4.013], [6.02, 2.838, -4.013], [6.02, 8.514, -4.013], [2.007, 1.419, -2.007], [2.007, 7.095, -2.007], [6.02, 1.419, -2.007], [6.02, 7.095, -2.007], [4.013, 5.676, -2.007], [4.013, 0.0, -2.007], [0.0, 5.676, -2.007], [0.0, 0.0, -2.007], [4.013, 4.257, 0.0], [4.013, 9.932, 0.0], [0.0, 4.257, 0.0], [0.0, 9.932, 0.0], [6.02, 8.514, 0.0], [6.02, 2.838, 0.0], [2.007, 8.514, 0.0], [2.007, 2.838, 0.0], [6.02, 7.095, 2.007], [6.02, 1.419, 2.007], [2.007, 7.095, 2.007], [2.007, 1.419, 2.007], [0.0, 0.0, 2.007], [0.0, 5.676, 2.007], [4.013, 0.0, 2.007], [4.013, 5.676, 2.007], [0.0, 9.932, 4.013], [0.0, 4.257, 4.013], [4.013, 9.932, 4.013], [4.013, 4.257, 4.013], [2.007, 2.838, 4.013], [2.007, 8.514, 4.013], [6.02, 2.838, 4.013], [6.02, 8.514, 4.013], [2.007, 1.419, 6.02], [2.007, 7.095, 6.02], [6.02, 1.419, 6.02], [6.02, 7.095, 6.02], [4.013, 5.676, 6.02], [4.013, 0.0, 6.02], [0.0, 5.676, 6.02], [0.0, 0.0, 6.02], [0.006, 4.364, 8.148], [4.018, 4.365, 8.148], [2.009, 8.396, 8.182], [6.023, 8.396, 8.183], [2.012, 2.76, 8.192], [6.025, 2.761, 8.193], [8.029, 9.754, 7.801], [4.015, 9.753, 7.801], [8.012, 0.179, 9.385], [3.999, 0.178, 9.386], [0.001, 2.56, 10.232], [4.012, 2.56, 10.231], [8.03, 5.705, 10.467], [4.018, 5.706, 10.468], [6.011, 0.539, 10.974], [1.997, 0.539, 10.974], [2.011, 7.836, 10.774], [6.023, 7.836, 10.774], [8.034, 9.741, 11.143], [4.02, 9.74, 11.143], [6.022, 4.031, 11.139], [2.009, 4.032, 11.14], [0.003, 7.714, 12.74], [6.025, 9.936, 12.945], [2.012, 9.936, 12.945], [4.016, 7.715, 12.745], [4.014, 0.436, 12.972], [0.001, 0.436, 12.972], [8.03, 4.238, 12.918], [4.017, 4.237, 12.918], [6.022, 2.174, 12.97], [2.009, 2.174, 12.97], [6.022, 5.988, 12.964], [2.009, 5.988, 12.965], [4.016, 9.704, 14.918], [8.029, 9.703, 14.918], [6.023, 7.97, 14.905], [2.009, 7.97, 14.905], [6.022, 0.357, 14.968], [2.008, 0.357, 14.968], [8.029, 6.04, 14.937], [4.016, 6.039, 14.938], [0.002, 2.329, 14.978], [4.015, 2.328, 14.978], [6.021, 4.075, 14.99], [2.007, 4.075, 14.99], [4.018, 7.813, 16.984], [0.005, 7.811, 16.986], [6.023, 2.131, 16.986], [2.009, 2.132, 16.986], [6.022, 6.031, 16.969], [2.01, 6.031, 16.97], [0.003, 0.339, 16.984], [4.016, 0.339, 16.985], [4.016, 4.238, 16.992], [0.002, 4.239, 16.994], [6.024, 9.897, 16.946], [2.012, 9.897, 16.947], [4.016, 6.009, 18.992], [0.001, 6.007, 18.995], [6.024, 0.344, 19.013], [2.009, 0.344, 19.011], [4.02, 9.76, 19.001], [0.005, 9.759, 18.994], [6.02, 4.049, 19.006], [2.004, 4.05, 19.007], [4.013, 2.292, 19.019], [-0.0, 2.294, 19.02], [6.023, 7.992, 18.988], [2.015, 7.992, 18.991], [4.031, 7.815, 20.97], [0.007, 7.817, 20.953], [6.021, 2.14, 21.068], [1.998, 2.134, 21.065], [6.023, 6.002, 20.989], [2.004, 6.012, 20.991], [0.004, 0.353, 21.07], [4.021, 0.357, 21.073], [4.003, 4.21, 21.034], [-0.006, 4.216, 21.049], [6.041, 9.924, 21.05], [2.015, 9.926, 21.043]]}, "structure_relaxed_in_r2scan": {"lattice_angstrom": [[8.027, 0.0, 0.0], [0.0, 11.351, 0.0], [-2.023, 0.601, 39.135]], "species": ["Al", "Al", "Al", "Al", "Al", "Al", "Al", "Al", "Al", "Al", "Al", "Al", "Ti", "Al", "Ti", "Ti", "Ti", "Ti", "Al", "Ti", "Ti", "Al", "Al", "Ge", "Ge", "Ge", "Ge", "Ge", "Ge", "Ge", "Ge", "Ge", "Ge", "Ge", "Ge", "Ge", "Ge", "Ge", "Ge", "Ge", "Ge", "Ge", "Ge", "Ge", "Ge", "Ge", "Ge", "Ge", "Ge", "Ge", "Ge", "Ge", "Ge", "Ge", "Ge", "Ge", "Ge", "Ge", "Ge", "Ge", "Ge", "Ge", "Ge", "Ge", "Ge", "Ge", "Ge", "Ge", "Ge", "Ge", "Ge", "Ge", "Ge", "Ge", "Ge", "Ge", "Ge", "Ge", "Ge", "Ge", "Ge", "Ge", "Ge", "Ge", "Ge", "Ge", "Ge", "Ge", "Ge", "Ge", "Ge", "Ge", "Ge", "Ge", "Ge", "Ge", "Ge", "Ge", "Ge", "Ge", "Ge", "Ge", "Ge", "Ge", "Ge", "Ge", "Ge", "Ge", "Ge", "Ge", "Ge", "Ge", "Ge", "Ti", "Ti", "Ge", "Ge", "Ge", "Ge", "Ge", "Ge", "Ge", "Ge", "Ge", "Ge", "Ti", "Ti", "Ti", "Ti", "Al", "Al", "Ti", "Ti", "Ti", "Ti", "Al", "Al", "Al", "Al", "Al", "Al", "Al", "Al", "Al", "Al", "Al", "Al", "Al", "Al", "Ti", "Ti", "Ti", "Ti", "Al", "Al", "Al", "Al", "Ti", "Ti", "Ti", "Ti", "Al", "Al", "Al", "Al", "Al", "Al", "Al", "Al", "Al", "Al", "Al", "Al", "Ti", "Ti", "Ti", "Ti", "Al", "Al", "Al", "Al", "Ti", "Ti", "Ti", "Ti"], "cartesian_positions_angstrom": [[4.099, 7.361, -16.203], [0.018, 7.328, -16.198], [6.014, 5.435, -16.16], [2.049, 5.538, -16.109], [2.042, 9.062, -16.095], [6.073, 9.115, -16.069], [4.025, 11.094, -16.007], [3.971, 3.523, -16.022], [0.038, 11.12, -15.989], [6.024, 1.756, -15.969], [8.02, 3.554, -15.996], [2.001, 1.732, -15.964], [6.2, 7.042, -14.111], [6.069, 11.066, -14.051], [0.088, 9.107, -14.07], [1.982, 3.887, -14.057], [5.84, 3.907, -14.037], [4.034, 9.085, -14.064], [2.033, 10.983, -13.92], [4.01, 1.499, -13.943], [0.032, 1.627, -13.901], [3.69, 6.085, -13.889], [0.911, 6.445, -13.811], [7.79, 4.583, -12.534], [2.15, 8.313, -12.454], [3.924, 4.081, -12.233], [6.012, 1.916, -12.227], [6.064, 8.787, -12.17], [2.039, 2.094, -12.195], [4.198, 10.734, -12.107], [7.942, 10.704, -12.098], [8.01, 5.644, -10.256], [2.008, 7.091, -10.239], [6.022, 7.137, -10.214], [4.013, 5.62, -10.187], [2.028, 1.418, -9.864], [6.026, 1.418, -9.83], [0.016, 0.044, -9.785], [4.026, 0.027, -9.774], [8.031, 4.358, -8.103], [2.009, 8.41, -8.097], [6.016, 8.42, -8.072], [4.019, 4.336, -8.064], [2.007, 2.938, -7.983], [6.032, 2.947, -7.968], [0.004, 9.817, -7.966], [4.01, 9.814, -7.952], [6.02, 7.095, -6.02], [6.02, 1.419, -6.02], [2.007, 7.095, -6.02], [2.007, 1.419, -6.02], [0.0, 0.0, -6.02], [0.0, 5.676, -6.02], [4.013, 0.0, -6.02], [4.013, 5.676, -6.02], [0.0, 9.932, -4.013], [0.0, 4.257, -4.013], [4.013, 9.932, -4.013], [4.013, 4.257, -4.013], [2.007, 2.838, -4.013], [2.007, 8.514, -4.013], [6.02, 2.838, -4.013], [6.02, 8.514, -4.013], [2.007, 1.419, -2.007], [2.007, 7.095, -2.007], [6.02, 1.419, -2.007], [6.02, 7.095, -2.007], [4.013, 5.676, -2.007], [4.013, 0.0, -2.007], [0.0, 5.676, -2.007], [0.0, 0.0, -2.007], [4.013, 4.257, 0.0], [4.013, 9.932, 0.0], [0.0, 4.257, 0.0], [0.0, 9.932, 0.0], [6.02, 8.514, 0.0], [6.02, 2.838, 0.0], [2.007, 8.514, 0.0], [2.007, 2.838, 0.0], [6.02, 7.095, 2.007], [6.02, 1.419, 2.007], [2.007, 7.095, 2.007], [2.007, 1.419, 2.007], [0.0, 0.0, 2.007], [0.0, 5.676, 2.007], [4.013, 0.0, 2.007], [4.013, 5.676, 2.007], [0.0, 9.932, 4.013], [0.0, 4.257, 4.013], [4.013, 9.932, 4.013], [4.013, 4.257, 4.013], [2.007, 2.838, 4.013], [2.007, 8.514, 4.013], [6.02, 2.838, 4.013], [6.02, 8.514, 4.013], [2.007, 1.419, 6.02], [2.007, 7.095, 6.02], [6.02, 1.419, 6.02], [6.02, 7.095, 6.02], [4.013, 5.676, 6.02], [4.013, 0.0, 6.02], [0.0, 5.676, 6.02], [0.0, 0.0, 6.02], [0.003, 4.328, 8.124], [4.017, 4.328, 8.124], [2.006, 8.403, 8.173], [6.019, 8.403, 8.172], [2.009, 2.728, 8.207], [6.022, 2.728, 8.207], [8.025, 9.757, 7.789], [4.012, 9.757, 7.789], [8.018, 0.178, 9.382], [4.005, 0.178, 9.382], [0.002, 2.53, 10.272], [4.013, 2.53, 10.272], [8.032, 5.666, 10.414], [4.022, 5.668, 10.414], [6.017, 0.564, 10.989], [2.002, 0.565, 10.99], [2.009, 7.921, 10.783], [6.022, 7.919, 10.782], [8.034, 9.734, 11.126], [4.021, 9.732, 11.126], [6.022, 4.041, 11.132], [2.009, 4.042, 11.133], [0.003, 7.733, 12.746], [6.024, 9.984, 12.962], [2.012, 9.984, 12.962], [4.017, 7.737, 12.752], [4.016, 0.479, 12.957], [0.002, 0.477, 12.958], [8.029, 4.269, 12.912], [4.016, 4.266, 12.912], [6.023, 2.196, 12.974], [2.008, 2.196, 12.975], [6.021, 6.01, 12.954], [2.011, 6.011, 12.953], [4.017, 9.733, 14.909], [8.031, 9.73, 14.91], [6.024, 7.984, 14.902], [2.009, 7.985, 14.902], [6.024, 0.38, 14.96], [2.009, 0.38, 14.96], [8.029, 6.058, 14.932], [4.016, 6.056, 14.931], [0.002, 2.345, 14.963], [4.016, 2.344, 14.964], [6.022, 4.103, 14.984], [2.009, 4.104, 14.982], [4.016, 7.841, 17.002], [0.003, 7.836, 17.007], [6.021, 2.155, 16.981], [2.01, 2.158, 16.978], [6.022, 6.047, 16.978], [2.008, 6.047, 16.98], [0.003, 0.354, 16.982], [4.017, 0.355, 16.983], [4.014, 4.249, 16.997], [-0.0, 4.249, 16.997], [6.024, 9.902, 16.937], [2.012, 9.901, 16.938], [4.015, 6.02, 19.004], [0.002, 6.013, 19.002], [6.024, 0.358, 19.022], [2.011, 0.358, 19.019], [4.021, 9.784, 19.016], [0.007, 9.783, 19.011], [6.019, 4.064, 19.008], [2.007, 4.062, 19.008], [4.012, 2.298, 19.02], [0.0, 2.3, 19.024], [6.023, 8.002, 18.999], [2.017, 8.002, 19.001], [4.03, 7.831, 20.979], [0.007, 7.82, 20.951], [6.018, 2.166, 21.086], [1.997, 2.159, 21.078], [6.021, 6.005, 21.006], [2.008, 6.013, 21.0], [0.004, 0.379, 21.093], [4.02, 0.376, 21.095], [4.005, 4.208, 21.051], [-0.008, 4.214, 21.066], [6.046, 9.939, 21.07], [2.011, 9.94, 21.062]]}}], "notes_on_the_results": {"notes": ["at electron barriers under 0.28 eV the Fermi level is inside r²SCAN's own conduction band, whose electrons may hold the barrier up", "in 1 of its 4 cells the two crystals have mixed, so the interface isn't abrupt: the barrier there is that of the mixed layer found, and not of the contact's own crystal and face, and the interface energy includes the heat of that reaction, as far as this thin cell and short search let it go", "the search could add or remove atoms at the chemical potentials given, as if from a reservoir, and the interface energy includes what that gained; had the two crystals been their only source, with pure elements left over, the same cells would give 1.26 J/m², or less if those elements reacted in turn"]}, "run_times": ["structure search with the learned potential PET-MAD, 6 runs (185 to 214 atoms): 865 to 1,374 s each on 16 vCPUs (AMD EPYC, Intel Xeon).", "r²SCAN relaxation in our DFT code, 3 runs (185 to 204 atoms): 233 to 480 s each on 16 vCPUs (AMD EPYC).", "r²SCAN single point in our DFT code (204 atoms): 301 s on 60 vCPUs (Intel Xeon).", "r²SCAN relaxation in our DFT code (214 atoms): 156 s on 60 vCPUs (Intel Xeon).", "r²SCAN single point in our DFT code, 3 runs (185 to 214 atoms): 89 to 238 s each on 60 vCPUs (AMD EPYC, Intel Xeon)."]}